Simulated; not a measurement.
{"formula": "Sc2Cu2In", "space_group": "P4_2/mnm", "property": "electric field gradients and quadrupole couplings", "method": {"name": "r²SCAN", "program": "dft", "known_error": "In our tests on 74 crystals, 83 quadrupole couplings of various elements lay typically 10% from the measured ones, and within 25% four times in five, though small ones can be far off."}, "notes": ["The gradients are for atoms at rest. Vzz is the tensor's principal value of largest size. A coupling is the size of eQVzz/h, for the isotope's tabulated quadrupole moment Q (Stone, IAEA, INDC(NDS)-0833, 2021). A site's number counts its element's sites in the structure's order.", "Spin–orbit coupling is left out, which can move the gradients at and beside In. In our tests it moved some heavy elements' by next to nothing, and Bi's in Bi₂Se₃ by over half."], "caution": "Some of these results are doubtful; see the notes after them.", "values": {"sites": {"Sc1": {"Vzz_1e21_V_per_m2": 2.29, "asymmetry": 0.75, "isotope": "45Sc", "quadrupole_coupling_size_MHz": 12.2, "highest_NQR_line_MHz": 2.45}, "Sc2": {"Vzz_1e21_V_per_m2": -2.43, "asymmetry": 0.87, "isotope": "45Sc", "quadrupole_coupling_size_MHz": 12.9, "highest_NQR_line_MHz": 2.54}, "Cu": {"Vzz_1e21_V_per_m2": -2.71, "asymmetry": 0.03, "Vzz_axis": "at right angles to c (towards a neighbouring Cu)", "isotope": "63Cu", "quadrupole_coupling_size_MHz": 14.4, "highest_NQR_line_MHz": 7.2}, "In": {"Vzz_1e21_V_per_m2": 11.0, "asymmetry": 0.0, "isotope": "115In", "quadrupole_coupling_size_MHz": 205, "highest_NQR_line_MHz": 34.2}}}, "structure": {"cell": {"a": 7.215, "c": 6.848}, "sites": [["Sc", "4f", 0.1572, 0.1572, 0], ["Sc", "4g", 0.3178, 0.6822, 0], ["Cu", "8j", 0.3773, 0.3773, 0.2187], ["In", "4d", 0, 0.5, 0.25]], "relaxed_in": "r²SCAN", "starting_structure": "a calculated one from the Open Quantum Materials Database"}, "ground_state": {"method": "r²SCAN", "program": "dft", "energy_above_hull_meV_per_atom": 0, "magnetic_order": "none"}, "notes_on_the_results": {"notes": ["Among the atoms of Cu, Vzz lies along 4 different directions.", "By Löwdin's projections, Cu's d orbitals hold 9.68 electrons, and dxy + dx²−y² − (dxz + dyz)/2 − dz² is 0.00, with z along the axis of Vzz. These counts move charge from anions to cations, so they compare only between sites with like neighbours, and to about 0.03 electron. A positive imbalance makes Vzz more positive, but uneven p orbitals, which aren't counted, often outweigh it.", "At Sc1, Sc2 and In, a coarser mesh of k-points may change the gradient by up to a quarter, or by 0.04 × 10²¹ V/m² where it is small.", "Where the asymmetry is near 1, Vzz's sign and axis say little."]}, "run_times": {"this_property": ["r²SCAN single point with electric field gradients, 2 runs (20 atoms): 16 s (250 k-points) and 30 s (588 k-points) on 16 vCPUs (Intel Xeon).", "r²SCAN single point (20 atoms, 250 k-points): 26 s on 16 vCPUs (Intel Xeon).", "Together these used 19 vCPU-minutes."]}}